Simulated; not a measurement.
{"formula": "Cs3Bi2Br9", "space_group": "P-3m1", "property": "surface energy and band edges", "of": {"face": "(1 0 -1 0)", "terminations": ["2 Br, with CsBiBr at 1.15 Å, 2 Br at 2.30 Å and CsBiBr at 3.45 Å beneath it as cut", "CsBr, with 2 Br at 1.12 Å beneath it as cut"]}, "method": {"name": "r²SCAN+rVV10 on a slab, with HSE06 for the band edges that are marked so", "program": "dft", "known_error": "In our tests on ten faces, ionisation energies were on average 0.4 eV off in HSE06 and 0.8 in r²SCAN, and up to 1.1 and 1.7 too low (MgO), and seven faces' affinities 0.3 and 0.4 eV off on average, and up to 0.9 and 1.2; the surface energy is untested."}, "notes": ["The cut breaks 12.9 Cs–Br (3.95 to 4.02 Å) and 1.3 Bi–Br (2.96 Å) bonds per nm², for the two new faces together.", "The slab's two sides differ, so its energy and stress are their means, and any pair of numbers is in the order of the terminations.", "The slab is bare and stoichiometric. A learned potential (PET-OMat) chose its cut and starting positions, from which r²SCAN+rVV10 relaxed it, with its middle held. A reconstruction may have been missed.", "The remaining notes are on the crystal's structure and ground state.", "Without spin–orbit coupling, the gap in r²SCAN+rVV10 of a compound of Pb, Bi or Po can be far wider than the real one, as it is in PbTe and Bi₂Te₃.", "With spin–orbit coupling a gap in r²SCAN+rVV10 is usually too narrow, so it needn't be nearer the real one than the gap without."], "values": {"mean_surface_energy_J_per_m2": 0.18, "ionisation_energy_eV": [6.29, 5.98], "electron_affinity_eV": [3.53, 3.23], "ionisation_energy_hse06_eV": [6.52, 6.23], "electron_affinity_hse06_eV": [3.4, 3.11], "mean_tensile_surface_stress_averaged_over_directions_N_per_m": 0.1, "outer_atoms_move_out_from_slab_middle_A": [{"Br": -0.16}, {"Br": -0.04, "Cs": -0.39}]}, "structure": {"cell": {"a": 7.896, "c": 9.795}, "sites": [["Cs", "1a", 0, 0, 0], ["Cs", "2d", "1/3", "2/3", 0.3359], ["Bi", "2d", "1/3", "2/3", 0.8067], ["Br", "3e", 0.5, 0, 0], ["Br", "6i", 0.1638, 0.8362, 0.6591]], "relaxed_in": "r²SCAN+rVV10", "starting_structure": "a calculated one from the Materials Project", "slab": {"atoms": 42, "thickness_A": 20.5, "surface_cell": {"a": 7.9, "b": 9.79, "gamma": 90.0}}}, "ground_state": {"method": "r²SCAN+rVV10", "program": "dft", "energy_above_hull_meV_per_atom": 0, "magnetic_order": "none"}, "notes_on_the_results": {"notes": ["The values leave out spin–orbit coupling, which takes the crystal's gap from 2.76 to 1.91 eV, and can move both band edges.", "Another cut of this face gives 0.18 J/m².", "The remaining notes are on the crystal's structure and ground state.", "The crystal's relaxation began in space group C2/c with 28 atoms in the primitive cell, and ended within 0.03 Å of the higher symmetry of space group P-3m1."]}, "run_times": {"this_property": ["The learned potential PET-OMat, first guess at the structure, which DFT may not use (14 atoms): 7 s on 4 vCPUs (Intel Xeon).", "The learned potential PET-OMat, screening and relaxations of candidate slabs, 3 runs (at most 128 atoms): from 2.4 min (1 face) to 7.9 min (13 faces) on 16 vCPUs (AMD EPYC), summing to 13 min.", "r²SCAN+rVV10 relaxation in a fixed cell, 8 runs (cell with vacuum): from 15 s (42 atoms, 9 k-points, 2 steps) to 85 s (84 atoms, 3 k-points, 6 steps) on 16 vCPUs (AMD EPYC), summing to 5.0 min.", "r²SCAN+rVV10 single point, 7 runs: from 8 s (14 atoms, 3×3×3 k-mesh) to 31 s (28 atoms, 4 k-points, cell with vacuum) on 4 vCPUs (AMD EPYC), summing to 2.2 min.", "r²SCAN+rVV10 single point, 10 runs: from 13 s (28 atoms, 24 k-points) to 69 s (84 atoms, 6 k-points, cell with vacuum) on 16 vCPUs (AMD EPYC), summing to 4.7 min.", "r²SCAN+rVV10 single point with band energies, 4 runs (cell with vacuum): from 26 s (42 atoms, 9 k-points, bands at 7 k-points) to 2.1 min (84 atoms, 6 k-points, bands at 10 k-points) on 16 vCPUs (AMD EPYC), summing to 4.4 min.", "r²SCAN+rVV10 single point with band energies (14 atoms, 18 k-points, bands at 1 k-point): 9 s on 4 vCPUs (AMD EPYC).", "HSE06 single point with band energies (14 atoms, 18 k-points, bands at 2 k-points): 29 s on 16 vCPUs (AMD EPYC).", "HSE06 single point, 4 runs (cell with vacuum): from 35 s (28 atoms, 2 k-points) to 2.0 min (56 atoms, 2 k-points) on 16 vCPUs (AMD EPYC), summing to 4.5 min.", "Together these used 8.8 vCPU-hours.", "These runs were for 4 cuts of its faces together."]}}